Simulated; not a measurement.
{"series": "on α-cristobalite SiO₂(101) with 4.9 single silanols per nm²: first InMe₃ binds at O–H and loses Me as CH₄; then H₂O replaces the grafted group's Me with OH, releasing CH₄ (twice); and in this step HfL₄ binds at the grafted group's O–H and loses L as HL", "what_changes": "the ligand L", "about": "These values are gathered from the members' own records, and the series may have further members that aren't given here. A pair of members is compared in the methods that have both. The methods disagree on it if two put it in opposite orders, each by more than any stated margin, and it's otherwise too close to tell if one is within that margin. Signs are counted likewise. A percentage is null where the mean size is within the margin. Agreement between methods doesn't show that they're right.", "quantities": [{"quantity": "the barrier from the lowest earlier minimum on the surface to the saddle, in eV"}, {"quantity": "the largest rise on the whole way from the reactants to the products, any desorption included, in eV", "methods_and_checks": ["Plane-wave PAW DFT on slabs in the DFT code, with no zero-point terms. A learned potential proposed the structures, r²SCAN+rVV10 converged them, and any other method is a single point on those. This sort of step missed our check against measurements. Against 4 measured apparent activation energies, of silanes with silica's OH and of water with Al–CH₃, with zero-point terms added, r²SCAN+rVV10 was off by 0.27 eV on average (31% of their mean size), and too low in 2. On the same structures the error was 0.26 eV (30%) in HSE06-D3(BJ), 0.28 eV (33%) in rev-vdW-DF2, 0.48 eV (56%) in RPBE. Of 5 differences over 0.3 eV between those cases, r²SCAN+rVV10 had the right sign in 3, and was off by 0.45 eV (55%) on average. One reference was measured in supercritical CO₂, and one is our slope through two measured rates. No barrier of a metal precursor, or on a nitride, was checked. As a rough test of energies, one molecule's ligand exchanges in r²SCAN+rVV10 released this share of a whole cycle's measured heat, which includes the film's condensation: 72% for Al₂O₃. RPBE has no dispersion term, so can put a state that dispersion binds, as it does a large adsorbed molecule, far too high. The methods' agreement is therefore also counted without it."], "members": [{"member": "Cl", "note": "Its own record lists a doubt. It counts from a metastable form of the surface, which other members may not. In such a lowest product the bridging O usually keeps an H, and the graft can gain a further bond to the surface, which the value includes.", "r²SCAN+rVV10": 1.63, "HSE06-D3(BJ)": 1.56, "rev-vdW-DF2": 1.39, "RPBE": 1.15, "ωB97M-V": 1.63}, {"member": "NMe₂", "note": "Its own record lists a doubt. It counts from a metastable form of the surface, which other members may not. Its largest rise ends at a product far above its lowest. In such a lowest product the bridging O usually keeps an H, and the graft can gain a further bond to the surface, which the value includes.", "r²SCAN+rVV10": 1.47, "HSE06-D3(BJ)": 1.41, "rev-vdW-DF2": 1.34, "RPBE": 0.35, "ωB97M-V": 1.5}], "agreement": {"margin": 0.03, "all methods but RPBE": {"on_each_member's_sign": {"agree": 2, "disagree": 0}, "on_each_pair's_order": {"agree": 1, "disagree": 0}}, "all methods": {"on_each_member's_sign": {"agree": 2, "disagree": 0}, "on_each_pair's_order": {"agree": 1, "disagree": 0}}, "HSE06-D3(BJ) against r²SCAN+rVV10": {"on_each_member's_sign": {"agree": 2, "disagree": 0}, "on_each_pair's_order": {"agree": 1, "disagree": 0}, "mean_difference": -0.065, "mean_absolute_difference_as_percent_of_the_mean_size": 4.2, "mean_absolute_difference_in_changes_between_members_as_percent_of_their_mean_size": 6.2}, "rev-vdW-DF2 against r²SCAN+rVV10": {"on_each_member's_sign": {"agree": 2, "disagree": 0}, "on_each_pair's_order": {"agree": 1, "disagree": 0}, "mean_difference": -0.185, "mean_absolute_difference_as_percent_of_the_mean_size": 11.9, "mean_absolute_difference_in_changes_between_members_as_percent_of_their_mean_size": 68.8}, "ωB97M-V against r²SCAN+rVV10": {"on_each_member's_sign": {"agree": 2, "disagree": 0}, "on_each_pair's_order": {"agree": 1, "disagree": 0}, "mean_difference": 0.015, "mean_absolute_difference_as_percent_of_the_mean_size": 1.0, "mean_absolute_difference_in_changes_between_members_as_percent_of_their_mean_size": 18.8}, "RPBE against r²SCAN+rVV10": {"on_each_member's_sign": {"agree": 2, "disagree": 0}, "on_each_pair's_order": {"agree": 1, "disagree": 0}, "mean_difference": -0.8, "mean_absolute_difference_as_percent_of_the_mean_size": 51.6, "mean_absolute_difference_in_changes_between_members_as_percent_of_their_mean_size": 400.0}}}, {"quantity": "the saddle's energy from the gas, in eV", "methods_and_checks": ["Plane-wave PAW DFT on slabs in the DFT code, with no zero-point terms. A learned potential proposed the structures, r²SCAN+rVV10 converged them, and any other method is a single point on those. This sort of step missed our check against measurements. Against 4 measured apparent activation energies, of silanes with silica's OH and of water with Al–CH₃, with zero-point terms added, r²SCAN+rVV10 was off by 0.27 eV on average (31% of their mean size), and too low in 2. On the same structures the error was 0.26 eV (30%) in HSE06-D3(BJ), 0.28 eV (33%) in rev-vdW-DF2, 0.48 eV (56%) in RPBE. Of 5 differences over 0.3 eV between those cases, r²SCAN+rVV10 had the right sign in 3, and was off by 0.45 eV (55%) on average. One reference was measured in supercritical CO₂, and one is our slope through two measured rates. No barrier of a metal precursor, or on a nitride, was checked. As a rough test of energies, one molecule's ligand exchanges in r²SCAN+rVV10 released this share of a whole cycle's measured heat, which includes the film's condensation: 72% for Al₂O₃. RPBE has no dispersion term, so can put a state that dispersion binds, as it does a large adsorbed molecule, far too high. The methods' agreement is therefore also counted without it."], "members": [{"member": "Cl", "note": "Its own record lists a doubt. It counts from a metastable form of the surface, which other members may not. In such a lowest product the bridging O usually keeps an H, and the graft can gain a further bond to the surface, which the value includes.", "r²SCAN+rVV10": -0.83, "HSE06-D3(BJ)": -0.83, "rev-vdW-DF2": -0.61, "RPBE": 0.46, "ωB97M-V": -0.91}, {"member": "NMe₂", "note": "Its own record lists a doubt. It counts from a metastable form of the surface, which other members may not. Its largest rise ends at a product far above its lowest. In such a lowest product the bridging O usually keeps an H, and the graft can gain a further bond to the surface, which the value includes.", "r²SCAN+rVV10": -1.84, "HSE06-D3(BJ)": -1.73, "rev-vdW-DF2": -1.54, "RPBE": -0.06, "ωB97M-V": -1.75}], "agreement": {"margin": 0.03, "all methods but RPBE": {"on_each_member's_sign": {"agree": 2, "disagree": 0}, "on_each_pair's_order": {"agree": 1, "disagree": 0}}, "all methods": {"on_each_member's_sign": {"agree": 1, "disagree": 1}, "on_each_pair's_order": {"agree": 1, "disagree": 0}}, "HSE06-D3(BJ) against r²SCAN+rVV10": {"on_each_member's_sign": {"agree": 2, "disagree": 0}, "on_each_pair's_order": {"agree": 1, "disagree": 0}, "mean_difference": 0.055, "mean_absolute_difference_as_percent_of_the_mean_size": 4.1, "mean_absolute_difference_in_changes_between_members_as_percent_of_their_mean_size": 10.9}, "rev-vdW-DF2 against r²SCAN+rVV10": {"on_each_member's_sign": {"agree": 2, "disagree": 0}, "on_each_pair's_order": {"agree": 1, "disagree": 0}, "mean_difference": 0.26, "mean_absolute_difference_as_percent_of_the_mean_size": 19.5, "mean_absolute_difference_in_changes_between_members_as_percent_of_their_mean_size": 7.9}, "ωB97M-V against r²SCAN+rVV10": {"on_each_member's_sign": {"agree": 2, "disagree": 0}, "on_each_pair's_order": {"agree": 1, "disagree": 0}, "mean_difference": 0.005, "mean_absolute_difference_as_percent_of_the_mean_size": 6.4, "mean_absolute_difference_in_changes_between_members_as_percent_of_their_mean_size": 16.8}, "RPBE against r²SCAN+rVV10": {"on_each_member's_sign": {"agree": 1, "disagree": 1}, "on_each_pair's_order": {"agree": 1, "disagree": 0}, "mean_difference": 1.54, "mean_absolute_difference_as_percent_of_the_mean_size": 115.0, "mean_absolute_difference_in_changes_between_members_as_percent_of_their_mean_size": 48.5}}}, {"quantity": "the adsorption energy, in eV", "methods_and_checks": ["Plane-wave PAW DFT on slabs in the DFT code, with no zero-point terms. A learned potential proposed the structures, r²SCAN+rVV10 converged them, and any other method is a single point on those. This sort of step missed our check against measurements. Against 4 measured apparent activation energies, of silanes with silica's OH and of water with Al–CH₃, with zero-point terms added, r²SCAN+rVV10 was off by 0.27 eV on average (31% of their mean size), and too low in 2. On the same structures the error was 0.26 eV (30%) in HSE06-D3(BJ), 0.28 eV (33%) in rev-vdW-DF2, 0.48 eV (56%) in RPBE. Of 5 differences over 0.3 eV between those cases, r²SCAN+rVV10 had the right sign in 3, and was off by 0.45 eV (55%) on average. One reference was measured in supercritical CO₂, and one is our slope through two measured rates. No barrier of a metal precursor, or on a nitride, was checked. As a rough test of energies, one molecule's ligand exchanges in r²SCAN+rVV10 released this share of a whole cycle's measured heat, which includes the film's condensation: 72% for Al₂O₃. RPBE has no dispersion term, so can put a state that dispersion binds, as it does a large adsorbed molecule, far too high. The methods' agreement is therefore also counted without it."], "members": [{"member": "Cl", "note": "Its own record lists a doubt. It counts from a metastable form of the surface, which other members may not. In such a lowest product the bridging O usually keeps an H, and the graft can gain a further bond to the surface, which the value includes.", "r²SCAN+rVV10": -2.13, "HSE06-D3(BJ)": -2.1, "rev-vdW-DF2": -1.75, "RPBE": -0.69, "ωB97M-V": -2.22}, {"member": "NMe₂", "note": "Its own record lists a doubt. It counts from a metastable form of the surface, which other members may not. Its largest rise ends at a product far above its lowest. In such a lowest product the bridging O usually keeps an H, and the graft can gain a further bond to the surface, which the value includes.", "r²SCAN+rVV10": -2.3, "HSE06-D3(BJ)": -2.21, "rev-vdW-DF2": -1.98, "RPBE": -0.29, "ωB97M-V": -2.36}], "agreement": {"margin": 0.03, "all methods but RPBE": {"on_each_member's_sign": {"agree": 2, "disagree": 0}, "on_each_pair's_order": {"agree": 1, "disagree": 0}}, "all methods": {"on_each_member's_sign": {"agree": 2, "disagree": 0}, "on_each_pair's_order": {"agree": 0, "disagree": 1}}, "HSE06-D3(BJ) against r²SCAN+rVV10": {"on_each_member's_sign": {"agree": 2, "disagree": 0}, "on_each_pair's_order": {"agree": 1, "disagree": 0}, "mean_difference": 0.06, "mean_absolute_difference_as_percent_of_the_mean_size": 2.7, "mean_absolute_difference_in_changes_between_members_as_percent_of_their_mean_size": 35.3}, "rev-vdW-DF2 against r²SCAN+rVV10": {"on_each_member's_sign": {"agree": 2, "disagree": 0}, "on_each_pair's_order": {"agree": 1, "disagree": 0}, "mean_difference": 0.35, "mean_absolute_difference_as_percent_of_the_mean_size": 15.8, "mean_absolute_difference_in_changes_between_members_as_percent_of_their_mean_size": 35.3}, "ωB97M-V against r²SCAN+rVV10": {"on_each_member's_sign": {"agree": 2, "disagree": 0}, "on_each_pair's_order": {"agree": 1, "disagree": 0}, "mean_difference": -0.075, "mean_absolute_difference_as_percent_of_the_mean_size": 3.4, "mean_absolute_difference_in_changes_between_members_as_percent_of_their_mean_size": 17.6}, "RPBE against r²SCAN+rVV10": {"on_each_member's_sign": {"agree": 2, "disagree": 0}, "on_each_pair's_order": {"agree": 0, "disagree": 1}, "mean_difference": 1.72, "mean_absolute_difference_as_percent_of_the_mean_size": 77.9, "mean_absolute_difference_in_changes_between_members_as_percent_of_their_mean_size": 335.3}}}, {"quantity": "the reaction energy, in eV", "methods_and_checks": ["Plane-wave PAW DFT on slabs in the DFT code, with no zero-point terms. A learned potential proposed the structures, r²SCAN+rVV10 converged them, and any other method is a single point on those. This sort of step missed our check against measurements. Against 4 measured apparent activation energies, of silanes with silica's OH and of water with Al–CH₃, with zero-point terms added, r²SCAN+rVV10 was off by 0.27 eV on average (31% of their mean size), and too low in 2. On the same structures the error was 0.26 eV (30%) in HSE06-D3(BJ), 0.28 eV (33%) in rev-vdW-DF2, 0.48 eV (56%) in RPBE. Of 5 differences over 0.3 eV between those cases, r²SCAN+rVV10 had the right sign in 3, and was off by 0.45 eV (55%) on average. One reference was measured in supercritical CO₂, and one is our slope through two measured rates. No barrier of a metal precursor, or on a nitride, was checked. As a rough test of energies, one molecule's ligand exchanges in r²SCAN+rVV10 released this share of a whole cycle's measured heat, which includes the film's condensation: 72% for Al₂O₃. RPBE has no dispersion term, so can put a state that dispersion binds, as it does a large adsorbed molecule, far too high. The methods' agreement is therefore also counted without it."], "members": [{"member": "Cl", "note": "Its own record lists a doubt. It counts from a metastable form of the surface, which other members may not. In RPBE another of its products lies lower. In such a lowest product the bridging O usually keeps an H, and the graft can gain a further bond to the surface, which the value includes.", "r²SCAN+rVV10": -0.96, "HSE06-D3(BJ)": -0.89, "rev-vdW-DF2": -0.68, "RPBE": 0.42, "ωB97M-V": -1.07}, {"member": "NMe₂", "note": "Its own record lists a doubt. It counts from a metastable form of the surface, which other members may not. In RPBE another of its products lies lower. Its largest rise ends at a product far above its lowest. In such a lowest product the bridging O usually keeps an H, and the graft can gain a further bond to the surface, which the value includes.", "r²SCAN+rVV10": -2.59, "HSE06-D3(BJ)": -2.42, "rev-vdW-DF2": -2.2, "RPBE": -0.68, "ωB97M-V": -2.67}], "agreement": {"margin": 0.03, "all methods but RPBE": {"on_each_member's_sign": {"agree": 2, "disagree": 0}, "on_each_pair's_order": {"agree": 1, "disagree": 0}}, "all methods": {"on_each_member's_sign": {"agree": 1, "disagree": 1}, "on_each_pair's_order": {"agree": 1, "disagree": 0}}, "HSE06-D3(BJ) against r²SCAN+rVV10": {"on_each_member's_sign": {"agree": 2, "disagree": 0}, "on_each_pair's_order": {"agree": 1, "disagree": 0}, "mean_difference": 0.12, "mean_absolute_difference_as_percent_of_the_mean_size": 6.8, "mean_absolute_difference_in_changes_between_members_as_percent_of_their_mean_size": 6.1}, "rev-vdW-DF2 against r²SCAN+rVV10": {"on_each_member's_sign": {"agree": 2, "disagree": 0}, "on_each_pair's_order": {"agree": 1, "disagree": 0}, "mean_difference": 0.335, "mean_absolute_difference_as_percent_of_the_mean_size": 18.9, "mean_absolute_difference_in_changes_between_members_as_percent_of_their_mean_size": 6.7}, "ωB97M-V against r²SCAN+rVV10": {"on_each_member's_sign": {"agree": 2, "disagree": 0}, "on_each_pair's_order": {"agree": 1, "disagree": 0}, "mean_difference": -0.095, "mean_absolute_difference_as_percent_of_the_mean_size": 5.4, "mean_absolute_difference_in_changes_between_members_as_percent_of_their_mean_size": 1.8}, "RPBE against r²SCAN+rVV10": {"on_each_member's_sign": {"agree": 1, "disagree": 1}, "on_each_pair's_order": {"agree": 1, "disagree": 0}, "mean_difference": 1.64, "mean_absolute_difference_as_percent_of_the_mean_size": 92.7, "mean_absolute_difference_in_changes_between_members_as_percent_of_their_mean_size": 32.5}}}]}